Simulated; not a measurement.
{"formula": "Cu6Ag", "space_group": "I4/mmm", "property": "orbital make-up of the electronic states", "method": {"name": "r²SCAN, with Löwdin's projections of the states", "program": "our DFT code", "known_error": "In our tests on 61 crystals, our DFT code and VASP agreed within 0.05 eV on a centre and 1 point on a share nine times in ten, but another choice of orbitals often changes a share by 10 to 60% of itself, and typically moves a centre by 0.1 eV, or by 0.3 for an early metal's d and 0.7 for a metal's p."}, "notes": ["Our DFT code projects the states on free atoms' orbitals, made orthogonal by Löwdin's method, and our own script averages over energy, so counts and shares are approximate.", "A shell's centre is the mean energy of the middle 80% of its filled states, over all its element's atoms, and its marks are the means around their 10% and 90% points. Its count includes its share of the bonds, so a formally empty shell has one too.", "Energies are from the Fermi level, and states are counted down to −12 eV. A shell may have gaps between its marks, so its centre is a mean and needn't be a level. Weight in a distant band can pull a mark far out, and the centre too.", "Densities of states are of both spins, and are converged to about 5%, except beside narrow peaks and in dips. Those at the Fermi level are averaged over about 0.1 eV, so beside a steep edge they take in its tail."], "caution": "Some of these results are doubtful; see the notes after them.", "structure": {"cell": {"a": 2.651, "c": 24.522}, "sites": [["Cu", "4e", 0, 0, 0.1488], ["Cu", "4e", 0, 0, 0.2837], ["Cu", "4e", 0, 0, 0.4186], ["Ag", "2a", 0, 0, 0]], "relaxed_in": "r²SCAN", "starting_structure": "a calculated one from the Open Quantum Materials Database"}, "values": {"filled_shells": {"Cu 3d": {"electrons_per_atom": 9.8, "centre_eV": -2.93, "lower_mark_eV": -4.5, "upper_mark_eV": -1.8}, "Ag 4d": {"electrons_per_atom": 9.8, "centre_eV": -5.28, "lower_mark_eV": -6.7, "upper_mark_eV": -3.2}}, "states_at_the_fermi_level_per_eV_per_atom": 0.28, "mean_states_per_eV_per_atom_in_ranges_from_the_fermi_level": {"−1.5 to 0 eV": 0.33, "−0.3 to 0 eV": 0.29, "0 to 0.3 eV": 0.28, "0 to 1.5 eV": 0.27}, "shares_at_the_fermi_level_percent": {"Cu 3d": 29, "Ag 4d": 3, "the rest": 69}, "states_at_the_fermi_level_per_eV_per_atom_of_its_element": {"Cu 3d": 0.094, "Ag 4d": 0.05}}, "ground_state": {"method": "r²SCAN", "program": "our DFT code", "energy_above_hull_meV_per_atom": 54, "magnetic_order": "none"}, "notes_on_the_results": {"notes": ["Within 1.5 eV of the Fermi level the density of states, per eV and atom and averaged over about 0.1 eV, is highest (0.70) at the lower end of that range. Within 1.5 eV of the Fermi level it is lowest (0.24) at the upper end of that range.", "The rest of the states lies in shells that aren't named, such as most elements' outer s, or in no orbital, as between the atoms. At the Fermi level it is so large that the named shells are a poor description. Most metals' empty p shells aren't projected on, so their neighbours' counts and shares take in part of that weight."]}, "run_times": {"this_property": ["Our DFT code, r²SCAN single point with density of states (7 atoms, 13×13×13 k-mesh, 25×25×25 k-mesh for the density of states): 38 s on 16 vCPUs (AMD EPYC)."]}}